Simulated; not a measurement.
{"formula": "Sb", "space_group": "R-3m", "property": "relaxed structure and ground state", "method": {"name": "r²SCAN+D3", "program": "dft", "in_general": "The crystal is relaxed with density functional theory in a plane-wave PAW code, using r²SCAN+D3, with spin. That is r²SCAN, a meta-GGA functional, with the D3(BJ) correction for dispersion forces. DFT starts from a learned potential's guess (PET-MAD or PET-OMat) where that lies near the starting structure, and from the starting structure too where the guess goes far. A few collinear magnetic orders are tried wherever a moment survives, and the relaxation keeps the starting symmetry unless such an order lowers it. All this is at 0 K, for perfectly ordered crystals, without zero-point energy, spin–orbit coupling or a Hubbard U. D3 adds an attraction between pairs of atoms, whose strength goes by their elements and their numbers of neighbours. It is used with Becke–Johnson damping and without its three-body term. D4 has one, but its pair terms differ too, since they depend on charges and have other fitted numbers. In the binding between layers, chains or molecules, that difference outweighed the triples in about half of 38 crystals that we compared. For some elements the pairs' strength can change abruptly with the number of neighbours, which put steps of up to 75 meV per atom in the energies of their measured crystals as we scaled the cells. Such steps turned up with Cr, Mn, Fe, Co, Ni, Ge, Mo, Tc, Ru, Pd, In, Sn, W, Re, Tl and Pb, though seldom with some of them."}, "values": {"volume_Å3_per_atom": 30.5, "density_g_per_cm3": 6.63, "formation_energy_eV_per_atom": 0.0, "band_gap_eV": 0.0, "magnetic_order": "none"}, "structure": {"cell": {"a": 4.321, "c": 11.317}, "sites": [["Sb", "6c", 0, 0, 0.2333]], "relaxed_in": "r²SCAN+D3", "starting_structure": "a measured one from the Crystallography Open Database", "before_relaxation": {"space_group": "R-3m", "cell": {"a": 4.308, "c": 11.274}, "sites": [["Sb", "6c", 0, 0, 0.2335]]}}, "measured": ["Measured at 299 K: a = 4.308 Å and c = 11.274 Å (Schiferl and Barrett, Journal of Applied Crystallography, 1969; COD 9009655). The relaxed volume is 1.0% larger. In the measured cell, the relaxed fractional coordinates put every atom within 0.01 Å of its measured place."], "notes_on_the_results": {"notes": ["Relaxed Sb: space group R-3m, 2 atoms in the primitive cell, 30.50 Å³ per atom, 6.63 g/cm³", "Neighbours: Sb has 6 Sb (3 at 2.92 and 3 at 3.37 Å) [octahedron, uneven bonds, angles 80 to 96°].", "The strongest bonds, judged by their lengths, form layers, and the shortest contact between those is Sb–Sb at 3.37 Å.", "Formation energy: 0.000 eV per atom, from rhombohedral Sb (space group R-3m).", "Magnetism: no moments survive from a start with parallel spins.", "Band gap (r²SCAN+D3): none, as the valence and conduction bands overlap, by at least 0.33 eV. The density of states at the Fermi level, averaged over about 0.1 eV, is 0.07 per eV per atom."]}, "run_times": {"this_calculation": ["r²SCAN+D3 single point (2 atoms, 162 k-points, spin-polarised): 5 s on 4 vCPUs (Intel Xeon).", "r²SCAN+D3 relaxation, 3 runs (2 atoms): from 13 s (320 k-points, 8 steps) to 51 s (15×15×15 k-mesh, 5 steps) on 4 vCPUs (Intel Xeon), summing to 1.8 min.", "r²SCAN+D3 single point with band energies, 4 runs (2 atoms, 9×9×9 k-mesh): from 2 s (bands at 46 k-points) to 18 s (bands at 1,315 k-points) on 4 vCPUs (Intel Xeon), summing to 30 s.", "s-dftd3, D3 dispersion energies at several volumes (2 atoms): 1 s on 4 vCPUs (Intel Xeon).", "Together these used 9.6 vCPU-minutes."]}}